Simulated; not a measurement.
{"material": "amorphous C₅₇Si₁₇N₁₄H₁₂ at 3.048 g/cm³", "family": "covalent amorphous films", "design": {"base": "C", "second": "H", "second_percent": 12, "third": "Si", "third_percent": 17, "fourth": "N", "fourth_percent": 14, "packing": 103}, "nominal_atomic_percent": {"C": 57.0, "H": 12.0, "N": 14.0, "Si": 17.0}, "method": "One cell of this glass, which learned potentials quenched from the melt and DFT then relaxed. One cell's values scatter about the glass's. Springs hindered gas molecules from forming while it was hot, and where there is Si they also hinder any O from bonding to C or H. The density is an input. So fast a quench leaves far more dangling bonds than a real film has, and the composition may really crystallise or unmix. VASP then calculated the cells in r²SCAN+rVV10 at one k-point, without spin. A cell counts as relaxed if no force is over 0.15 eV/Å. A learned potential proposes how the ions follow a strain or a field, and directions in which it slides are pinned. That can leave one cell's modulus a fifth too high. The moduli are Voigt's averages, an upper bound. Neighbours are counted within 0.4 Å of the sum of their covalent radii but not across four-membered rings, and their means are over the atoms other than hydrogen. The mean bond length averages each kind of bond's median, and leaves out bonds to hydrogen. The formation energy is from the elements' crystals and molecules, whose runs had their own cutoff and k-meshes, with no correction. The electrons' responses are plain r²SCAN's. The spectrum is of independent electrons on a finer mesh, with the empty bands raised by HSE06's shift. The index is at 633 nm, from ε∞ in a finite field, with that spectrum's dispersion. A defect's absorption can pull a cell's index below √ε∞.", "check_against_measurements": {"summary": "Against measurements on deposited films, at their measured densities, this method's mean error, and its root-mean-square error in a change, were: Young's modulus 15% high and 31% (9 cases, and 4 with no value); index 31% high and 76% (10 cases, and 7 with no value); dielectric constant κ 4% low and 23% (13 cases, and 1 with no value). Over amorphous materials of all sorts, they were 1% high and 2% for 50 bond lengths, and 1% high and 13% for 53 coordination numbers. The index did no better than predicting no change. No formation energy or thermal conductivity was compared.", "properties": {"Young's modulus": {"bar": "missed, with an error in a change of 31%, against a bar of 22% and 143% for predicting no change", "least_change_taken_as_resolved": "37%"}, "dielectric constant κ": {"bar": "missed, with an error in a change of 23%, against a bar of 15% and 40% for predicting no change", "least_change_taken_as_resolved": "27%"}, "mean bond length": {"bar": "missed, with an error in a change of 2.7% among films, against a bar of 2% and 22% for predicting no change", "least_change_taken_as_resolved": "4%"}, "mean coordination number": {"bar": "missed, with an error in a change of 13% (15% among films), against a bar of 10% and 69% for predicting no change", "least_change_taken_as_resolved": "17%"}}, "failed": {"refractive index": "an error in a change of 76%, against a bar of 3.5% and 18% for predicting no change"}}, "caution": "Some of these results are doubtful; see the notes after them.", "atoms_in_the_cell": {"C": 61, "H": 13, "N": 15, "Si": 18}, "density_g_per_cm3": 3.048, "youngs_modulus_gpa": 401.663, "mean_coordination": 3.564, "mean_bond_length_angstrom": 1.615, "formation_energy_ev_per_atom": 0.088, "pressure_gpa": 17.255, "bulk_modulus_gpa": 269.644, "shear_modulus_gpa": 160.443, "electronic_dielectric_constant": 7.862, "hse06_gap_between_levels_at_gamma_ev": 1.286, "failures": [], "structure_from_the_learned_potential": {"cubic_cell_side_angstrom": 9.268, "positions_angstrom": {"C": [[0.815, 2.045, 7.421], [2.083, 2.792, 3.029], [0.873, 8.389, 2.476], [2.075, 5.425, 4.08], [1.446, 1.206, 1.27], [8.5, 1.782, 5.545], [2.535, 3.664, 5.637], [0.499, 5.603, 2.36], [6.854, 1.038, 8.904], [7.311, 1.17, 1.101], [0.014, 2.309, 3.344], [7.445, 6.576, 6.277], [6.952, 7.047, 4.95], [0.394, 0.748, 0.261], [5.109, 8.832, 4.421], [6.845, 6.893, 8.633], [0.969, 2.306, 2.122], [6.43, 0.568, 6.096], [0.924, 3.352, 3.912], [8.503, 0.21, 0.971], [6.545, 6.915, 7.27], [4.011, 7.179, 7.232], [0.743, 7.921, 5.274], [0.982, 7.059, 3.08], [0.756, 4.859, 3.713], [2.28, 6.712, 3.59], [0.002, 7.0, 4.336], [5.78, 9.081, 7.07], [1.207, 3.157, 5.31], [7.921, 7.464, 3.995], [5.497, 7.52, 5.073], [8.898, 8.667, 2.108], [0.509, 3.513, 1.246], [7.802, 7.829, 2.6], [0.228, 8.451, 6.572], [5.917, 0.092, 8.466], [2.844, 1.77, 3.817], [9.041, 5.453, 4.65], [2.894, 4.863, 4.941], [1.164, 4.787, 1.236], [7.04, 1.001, 3.711], [6.523, 0.638, 2.29], [8.31, 1.621, 4.146], [7.485, 1.456, 6.531], [0.415, 2.364, 6.084], [8.525, 3.436, 0.749], [3.851, 8.757, 3.845], [3.565, 2.458, 4.981], [5.334, 7.68, 6.667], [2.034, 0.006, 2.148], [3.423, 7.382, 3.89], [7.598, 2.584, 1.474], [6.538, 8.39, 2.114], [4.59, 6.556, 4.301], [7.836, 1.41, 7.968], [9.191, 1.551, 8.342], [6.164, 0.524, 4.69], [2.941, 0.5, 3.326], [2.173, 2.356, 7.833], [8.126, 6.305, 9.201], [4.292, 5.224, 4.97]], "H": [[5.777, 8.065, 2.822], [1.004, 8.782, 4.655], [4.243, 6.574, 8.093], [8.132, 2.562, 2.453], [8.444, 8.294, 6.769], [0.815, 9.153, 9.021], [5.492, 0.986, 2.245], [1.674, 7.416, 5.508], [4.699, 5.231, 5.986], [3.548, 6.469, 6.559], [3.154, 9.173, 5.467], [0.381, 0.241, 6.512], [8.106, 8.71, 0.284]], "N": [[3.963, 2.599, 0.659], [0.917, 5.258, 7.465], [6.674, 5.3, 2.537], [3.826, 5.078, 1.872], [3.395, 4.779, 8.472], [1.041, 7.945, 7.646], [6.559, 3.777, 4.969], [2.97, 0.283, 6.378], [7.73, 4.154, 7.266], [2.04, 6.947, 0.359], [6.032, 4.275, 0.167], [3.227, 0.026, 8.956], [4.45, 7.396, 1.214], [5.022, 2.846, 7.242], [5.087, 3.117, 2.855]], "Si": [[6.614, 3.138, 6.551], [2.724, 8.418, 7.588], [5.842, 7.998, 0.421], [2.99, 8.205, 0.947], [7.647, 4.535, 8.89], [8.785, 5.277, 6.457], [6.245, 3.719, 1.777], [7.234, 5.21, 4.287], [2.753, 1.598, 0.079], [4.655, 3.643, 8.722], [4.956, 3.545, 4.45], [3.603, 1.823, 6.642], [0.69, 6.573, 8.612], [2.695, 5.418, 0.647], [8.105, 6.156, 1.771], [2.212, 4.145, 7.445], [4.909, 6.229, 2.423], [3.585, 3.419, 2.124]]}}, "structure_relaxed_by_dft": {"cubic_cell_side_angstrom": 9.268, "positions_angstrom": {"C": [[0.822, 2.054, 7.43], [2.099, 2.822, 3.031], [0.88, 8.414, 2.489], [2.095, 5.436, 4.078], [1.447, 1.225, 1.287], [8.519, 1.776, 5.56], [2.581, 3.665, 5.615], [0.52, 5.626, 2.359], [6.842, 1.027, 8.89], [7.303, 1.158, 1.083], [0.048, 2.319, 3.374], [7.347, 6.414, 6.176], [6.971, 7.181, 4.945], [0.404, 0.771, 0.275], [5.095, 8.874, 4.415], [6.839, 6.913, 8.562], [0.987, 2.357, 2.116], [6.435, 0.577, 6.096], [0.941, 3.385, 3.914], [8.513, 0.214, 0.969], [6.489, 6.847, 7.231], [3.963, 7.19, 7.151], [0.712, 7.905, 5.333], [0.978, 7.076, 3.091], [0.769, 4.873, 3.689], [2.289, 6.743, 3.593], [0.013, 7.004, 4.35], [5.761, 9.083, 7.05], [1.22, 3.184, 5.32], [7.929, 7.501, 3.999], [5.504, 7.558, 5.042], [8.907, 8.685, 2.117], [0.518, 3.541, 1.23], [7.826, 7.812, 2.572], [0.155, 8.367, 6.653], [5.898, 0.103, 8.441], [2.845, 1.801, 3.819], [9.06, 5.465, 4.626], [2.929, 4.871, 4.919], [1.123, 4.868, 1.119], [7.066, 0.975, 3.703], [6.524, 0.619, 2.273], [8.34, 1.629, 4.139], [7.541, 1.388, 6.536], [0.432, 2.381, 6.094], [8.531, 3.434, 0.763], [3.842, 8.793, 3.857], [3.566, 2.476, 4.991], [5.313, 7.683, 6.632], [2.033, 0.041, 2.158], [3.412, 7.414, 3.903], [7.606, 2.561, 1.474], [6.559, 8.387, 2.096], [4.605, 6.584, 4.275], [7.85, 1.392, 7.962], [9.204, 1.57, 8.35], [6.168, 0.557, 4.68], [2.931, 0.534, 3.329], [2.186, 2.386, 7.842], [8.087, 6.289, 9.18], [4.337, 5.238, 4.955]], "H": [[5.803, 8.029, 2.785], [0.95, 8.806, 4.756], [4.156, 6.461, 7.919], [8.043, 2.519, 2.467], [8.384, 8.138, 6.847], [0.822, 9.169, 9.031], [5.488, 0.968, 2.238], [1.655, 7.419, 5.566], [4.716, 5.255, 5.988], [3.452, 6.607, 6.384], [2.984, 9.208, 5.478], [0.227, 0.165, 6.618], [8.156, 8.682, 0.298]], "N": [[3.984, 2.593, 0.652], [0.942, 5.259, 7.434], [6.648, 5.314, 2.597], [3.853, 5.069, 1.881], [3.435, 4.782, 8.467], [0.997, 7.9, 7.732], [6.583, 3.718, 4.975], [2.892, 0.295, 6.412], [7.766, 4.115, 7.272], [2.112, 6.967, 0.351], [6.041, 4.288, 0.18], [3.252, 0.036, 8.967], [4.492, 7.382, 1.213], [5.038, 2.821, 7.251], [5.104, 3.091, 2.85]], "Si": [[6.634, 3.107, 6.569], [2.671, 8.398, 7.623], [5.854, 8.0, 0.393], [3.025, 8.22, 0.974], [7.663, 4.529, 8.89], [8.814, 5.248, 6.435], [6.262, 3.72, 1.791], [7.217, 5.234, 4.418], [2.756, 1.607, 0.077], [4.678, 3.636, 8.725], [4.986, 3.531, 4.447], [3.594, 1.812, 6.66], [0.699, 6.466, 8.718], [2.745, 5.431, 0.647], [8.101, 6.133, 1.774], [2.251, 4.167, 7.417], [4.938, 6.214, 2.436], [3.609, 3.404, 2.118]]}}, "notes_on_the_results": {"known_limit": "A later test found that the cells of amorphous C₅₇Si₁₇N₁₄H₁₂ at 3.048 g/cm³ (a packing of 103) have partly unmixed. On average, C is 76% of the atoms in a cell's richer half and 32% in the other, where a random mix would give about 65% and 49%. The means over the cells may therefore depend on their size, and needn't be a uniform film's. "}, "run_times": ["melt and quenches on learned NEPs in LAMMPS, and an anneal on PET-MAD-S 1.6, 6 runs (107 to 109 atoms): 6,045 to 7,665 s each on 4 vCPUs (AMD EPYC).", "r²SCAN+rVV10 relaxation in VASP, 6 runs (107 to 109 atoms): 328 to 674 s each on 16 vCPUs (AMD EPYC).", "r²SCAN response to a field in VASP, with no result, 2 runs: 92 to 1,796 s each on 16 vCPUs (AMD EPYC).", "r²SCAN+rVV10 elastic constants in VASP, 6 runs (107 to 109 atoms): 489 to 1,489 s each on 16 vCPUs (AMD EPYC).", "HSE06 levels in VASP, 4 runs (107 to 109 atoms): 68 to 360 s each on 16 vCPUs (AMD EPYC).", "r²SCAN optical spectrum in VASP, 4 runs (107 to 109 atoms): 297 to 454 s each on 16 vCPUs (AMD EPYC).", "r²SCAN response to a field in VASP, 2 runs (107 to 109 atoms): 914 to 1,004 s each on 16 vCPUs (AMD EPYC).", "r²SCAN+rVV10 force constants in VASP, 2 runs (107 to 109 atoms): 511 to 586 s each on 16 vCPUs (AMD EPYC)."]}